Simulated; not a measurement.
{"formula": "Ag4SeS", "space_group": "P4mm", "property": "electronic permittivity and Born charges", "method": {"name": "HSE06 perturbation theory, with the ions held, on the structure from r²SCAN", "program": "dft", "known_error": "In our tests of HSE06 on 19 crystals without moments, the electronic permittivity was typically 2% from the measured one, and at worst 35% too low."}, "notes": ["The indices and the reflectance, at normal incidence, hold well below the gap and above the vibrations, and the polarisability is by Clausius and Mossotti's relation. A single permittivity is a mean over directions, and the single index and the reflectance follow from the mean electronic permittivity. The principal indices are listed lowest first, and the birefringence is their spread.", "Tensors have x along a and y in the plane of a and b, and a Born tensor is that of the atom at its site's listed position, with a row for each direction of the field.", "The structure's stability wasn't tested in HSE06.", "The remaining notes are on the crystal's structure and ground state.", "r²SCAN puts Cu's and Ag's filled d levels too high, so such a compound's gap is typically 0.6 to 1.1 eV too narrow, and can close."], "caution": "Some of these results are doubtful; see the notes after them.", "values": {"electronic_permittivity": 6.86, "refractive_index": 2.62, "principal_refractive_indices": [2.461, 2.696, 2.696], "birefringence": 0.235, "reflectance_below_the_gap": 0.2, "electronic_polarisability_Å3_per_formula_unit": 22.3, "electronic_permittivity_tensor": [[7.27, 0, 0], [0, 7.27, 0], [0, 0, 6.06]], "born_charges_e": [{"site": "Ag", "mean": 0.77, "tensor": [[0.77, 0.49, -0.11], [0.49, 0.77, -0.11], [-0.07, -0.07, 0.77]]}, {"site": "Se", "mean": -1.48, "tensor": [[-1.42, 0, 0], [0, -1.42, 0], [0, 0, -1.59]]}, {"site": "S", "mean": -1.6, "tensor": [[-1.66, 0, 0], [0, -1.66, 0], [0, 0, -1.49]]}]}, "structure": {"cell": {"a": 5.831, "c": 4.154}, "sites": [["Ag", "4d", 0.2517, 0.2517, 0], ["Se", "1a", 0, 0, 0.3566], ["S", "1b", 0.5, 0.5, 0.678]], "relaxed_in": "r²SCAN", "starting_structure": "a calculated one from the Open Quantum Materials Database"}, "ground_state": {"method": "r²SCAN", "program": "dft", "energy_above_hull_meV_per_atom": 16, "magnetic_order": "none"}, "notes_on_the_results": {"notes": ["Where the gap without exact exchange is narrow or closed, as it is here, HSE06's electronic permittivity can be far off.", "The remaining notes are on the crystal's structure and ground state.", "The crystal's relaxation began in space group P1 with 6 atoms in the primitive cell, and ended within 0.03 Å of the higher symmetry of space group P4mm."]}, "run_times": {"this_property": ["HSE06 single point (6 atoms, 36 k-points): 18 s on 16 vCPUs (Intel Xeon).", "HSE06 DFPT permittivity and Born charges with their ground state (6 atoms, 36 k-points, 640-point k-mesh for the field's response in a reduced basis, 768-point k-mesh for the sum of the electric susceptibility, 12-point k-mesh for the exact exchange in that response): 21 min on 32 vCPUs (Intel Xeon).", "Together these used 11 vCPU-hours."]}}